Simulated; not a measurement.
{"formula": "RbVBr3", "space_group": "P-3c1", "property": "altermagnetism and spin splitting", "method": {"name": "r²SCAN+U+rVV10 (U = 1 eV on V)", "program": "dft", "known_error": "Its classing of a given order agreed with a second analysis for all 137 antiferromagnets in our tests, and r²SCAN overstated the largest splitting by 40% in the one metal that we set against photoemission (Yang et al., arXiv:2405.12575)."}, "notes": ["These values belong to the calculated collinear order, which may well not be the real one, and another order would have others.", "In the calculated order, spins are opposed in all of the V1–V1 pairs at 3.14 Å and in all of the V2–V2 pairs at 3.14 Å. An element's sites are numbered as they come in the structure. The real crystal's pattern can be another.", "The remaining notes are on the crystal's structure and ground state.", "In our tests on five chlorides and bromides, the gap in r²SCAN with a U was up to 1.5 eV too narrow.", "r²SCAN+U+rVV10 can choose the wrong magnetic order, or give one to a crystal that really has none."], "values": {"is_altermagnet": true, "largest_spin_moment_within_a_sphere_μB": 2.54, "wave_type": "g", "mean_splitting_in_the_top_1_eV_of_filled_states_eV": 0.002, "mean_splitting_in_the_bottom_1_eV_of_empty_states_eV": 0.008, "largest_splitting_in_those_filled_states_eV": 0.027, "is_clearly_below_other_sorts_of_order": false, "best_other_order_less_best_altermagnet_meV_per_magnetic_atom": 0.1}, "measured": ["Measured on RbVBr3 (P63cm): ordered moment 1.53 μB (for V, neutron diffraction).", "Measured on RbVBr3 (P63cm): ordered moment 1.53 μB (for V, at a low temperature, by neutron scattering)."], "structure": {"cell": {"a": 12.775, "c": 6.285}, "sites": [["Rb", "6f", 0.3324, 0, 0.25], ["V", "2b", 0, 0, 0], ["V", "4d", "1/3", "2/3", 0.0387], ["Br", "6f", 0.8343, 0, 0.25], ["Br", "12g", 0.1675, 0.5012, 0.7892]], "relaxed_in": "r²SCAN+U+rVV10 (U = 1 eV on V)", "starting_structure": "a calculated one from the Materials Project"}, "ground_state": {"method": "r²SCAN+U+rVV10", "program": "dft", "energy_above_hull_meV_per_atom": 0, "magnetic_order": "antiferromagnetic"}, "notes_on_the_results": {"notes": ["It is an altermagnet, of g-wave type. No translation or inversion takes one spin's atoms to the other's, but a twofold rotation does. So the two spins' bands are split, with a sign that changes across four surfaces through Γ. Of the orders that were searched, the best that isn't an altermagnet lies within 0.5 meV per V of it, which is too close to rank. That compares the best order of each sort on the structure and k-points of the search's rougher runs, and so leaves out what each gains by relaxing. The two oppose about the same shares of the near pairs of spins, so a list of orders by those shares may show them as one. An order that alternates from cell to cell is no altermagnet. For each of the 3 distinct ways to double the cell, the one that is most like this order was also run, with no atom moved from this order's own relaxed structure. The lowest of those, which alternates across the (100) planes, lies within 0.5 meV per V of it, which is too close to rank. The energy that is given for the best other order counts the lowest of the doubled cells too.", "The splittings leave out spin–orbit coupling, and are between each band and the same band of the other spin at its k-point. A mean splitting is over a mesh of 251 k-points that is skewed to keep off the planes where symmetry allows no splitting. The largest splitting found in the top 1 eV of the filled states is 0.027 eV, between −0.16 and −0.14 eV from the valence top, at a point near k = (0.18, 0.26, 0.4). Bands are paired in order of energy, which understates a splitting where they cross. Here k is in the reciprocal axes of the conventional cell."]}, "run_times": {"this_property": ["r²SCAN+U+rVV10 single point with band energies (30 atoms, 45 k-points, bands at 125 k-points, spin-polarised): 2.3 min on 16 vCPUs (AMD EPYC).", "r²SCAN+U+rVV10 single point, 4 runs (spin-polarised): from 34 s (30 atoms, 72 k-points) to 2.5 min (60 atoms, 36 k-points) on 16 vCPUs (AMD EPYC), summing to 6.2 min.", "Together these used 2.3 vCPU-hours."]}}